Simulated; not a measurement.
{"formula": "Ra2NpAmO6", "space_group": "Fm-3m", "property": "magnetic ground state among collinear orders", "method": {"name": "r²SCAN", "program": "dft", "known_error": "On compounds of Ce, Yb and the actinides in our tests, it told rightly whether a magnet has a net moment or is an antiferromagnet in 29 of 41, and gave moments to 30 of 43 that have no magnetic order."}, "notes": ["The moments are spins alone, and a site's is that within a sphere whose radius is about 0.4 of its atom's shortest bond.", "The values with spin–orbit coupling rest on a further run, with no atom moved and the spins started along c. All the others leave it out. A small change in an actinide's spin doesn't show that the coupling matters little.", "Nearly all the compounds of Am and Ra from which the hull is built are copies of like elements' compounds, so a missing competing phase is likelier than usual.", "A partly filled 5f shell has several states in r²SCAN, and a calculation can end in one that is up to 0.1 eV per atom above the lowest, with another gap and another ranking of the magnetic orders. In our tests against measurement, r²SCAN bound trivalent americium too weakly, by about 0.8 eV for each Am atom, and tetravalent by 0.4. So it can make americium divalent where it really isn't.", "The moments on neptunium and americium are the spins alone, without the orbital moment, which opposes the spin and is usually as large or larger. The real moments on neptunium and americium, and their order, may be quite different, or they may vanish.", "With spin–orbit coupling a gap in r²SCAN is usually too narrow, so it needn't be nearer the real one than the gap without."], "caution": "Some of these results are doubtful; see the notes after them.", "structure": {"cell": {"a": 8.9}, "sites": [["Ra", "8c", 0.25, 0.25, 0.25], ["Np", "4a", 0, 0, 0], ["Am", "4b", 0.5, 0.5, 0.5], ["O", "24e", 0.241, 0, 0]], "relaxed_in": "r²SCAN", "starting_structure": "a guess, made by putting other elements into another crystal's structure, with its cell estimated from like compounds, by learned potentials and a fit to DFT's volumes"}, "values": {"magnetic_order": "antiferromagnetic", "net_moment_μB_per_formula_unit": 0.0, "site_moments_μB": {"Np": [1.94, -1.94], "Am": [5.25, -5.25], "O": [0.04, -0.04]}, "with_spin_orbit": {"sizes_of_spin_moments_μB": {"Np": 1.73, "Am": 5.04}}, "without_it_on_the_same_k_points": {"sizes_of_spin_moments_μB": {"Np": 1.94, "Am": 5.25}}}, "ground_state": {"method": "r²SCAN", "program": "dft", "energy_above_hull_meV_per_atom": 6}, "notes_on_the_results": {"notes": ["By their coarse meshes of k-points, the list's energies can be several meV off.", "Spins are opposed in 1/3 of the Am–Np pairs at 4.45 Å and in 2/3 of the Am–Am pairs at 6.29 Å. The spins form alternating (100) layers, 4.4 Å apart. The pairs that O bridges at over 140° are Am–O–Np at 4.45 Å (180°), 1/3 opposed.", "This is the lowest state found from nine collinear starts. The list's distances and energies, per Np or Am atom, are from rougher runs with fewer k-points, on the structure to which parallel spins first relaxed. With the two compared states relaxed and with the full k-points, this state lies 6.2 meV per Np or Am atom below parallel spins. The list leaves out further states, from +55 up. In the list, the state at 0 is a metal.", "The starting structure's symmetry leaves electrons in a partly filled degenerate level, which this order's lower symmetry splits. Parallel spins weren't found with the same distortion, so the small difference between the two may hold more than a coupling of the spins.", "Spin–orbit coupling, which the search of orders leaves out, splits an f shell's levels by itself, so the real crystal may gain nothing by distorting.", "In its magnetic order, a distortion strains the crystal by up to 1.2%, which is averaged out in the structure that is given. Before that averaging, Am has 6 O (2 at 2.27 and 4 at 2.32 Å); Np has 6 O (2 at 2.13 and 4 at 2.15 Å).", "r²SCAN puts the filled 5f levels of neptunium and americium too high and the empty ones too low, so the real gap may be much wider than r²SCAN's, as it was by 1.5 to 2 eV in our tests of three dioxides."]}}